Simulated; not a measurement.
{"subject": "A step of wet etching: the Mo–O bond of MoO₂(OH)–OMoO₂OH, attacked in water by HF₂⁻ with NH₄⁺, with 3 further water molecules", "context": "The cluster is a free molecule that stands for one site of MoO₃, as on the metal in an oxidising bath, with no lattice to hold it. A metal starts with at most four neighbours here, fewer than it has in many solids, and so may react far more easily than its film. Its levels include its uptake of water, which is taken to be fast, so they aren't like for like with a nonmetal's. It can take up only the case's own few waters, which it shares with any second metal, so it may still have too few. The etchant is met in buffered HF. Clusters and etchants are crossed systematically, so this needn't be a workable etch, and one step's rate isn't a film's etch rate.", "cluster_smiles": "[O]=[Mo](=[O])([OH])[O:2][Mo:1](=[O])(=[O])[OH]", "etchant_smiles": "[F-:3].F.[NH4+]", "numbered_atoms": "1 is the centre, 2 leaves it, and 3 or an atom like it attacks. Protons on N, O, S and halogens are free to move, so the names are of the starting forms.", "total_charge": 0, "method": {"search": "A learned potential (OrbMol-v2), with a correction for the solvent that we fitted to DFT, searched at random for the complexes, intermediates and saddles, with protons passing directly or by way of the other molecules. It kept only paths on which the named etchant breaks the named bond, though a water may bind the centre too, and which leave the cluster's other bonds whole. So an attack by another of the molecules, on another bond or on a capping group may be faster. It also left out structures with a further bridge to a metal, which can be much lower. Most of that search ran on a quicker network that we taught to copy the potential, which then refined the lowest. A second search tried more of the waters on each metal, and other ways of sharing them and their protons, at the minima and saddles of the likelier paths, and a third did so again at those that then seemed to decide the barrier. DFT converged those that seemed clearly lower, and ωB97M-V chose among them. B3LYP-D4 binds each of a metal's ligands about 10 kJ/mol more weakly than ωB97M-V. That, and its liking for H₃O⁺, were then allowed for in choosing those forms, the paths and the side wells. All structures are closed shells, so no path by way of radicals, or of the solid's own electrons and holes, was searched.", "structures_and_vibrations": "B3LYP-D4 in PySCF, in a C-PCM continuum of water with SMD's radii (but at least 2 Å for metals), then converged the lowest candidates, followed each saddle downhill to both its ends by relaxations in short steps, and gave the vibrations, by differences of its forces. Its basis is def2-SVP on H to F, and def2-TZVP on heavier atoms without the main groups' f functions, with diffuse functions on N, chalcogens and halogens. Every structure, vibration and energy here is from DFT or beyond. ", "energies": "Final energies are single points by PySCF, in the def2-TZVPD basis with density fitting, in SMD's continuum of water at 25 °C, with SMD18's radii for Br and I and at least 2 Å for each metal. Elements past Kr have def2's scalar-relativistic core potentials, and there is no other relativity, no spin–orbit coupling and no counterpoise correction. The second continuum is C-PCM, with 1.2 times the van der Waals radii (1.32 Å for H, and at least 2.4 Å for metals) and no surface tensions. The values in a vacuum are on the same structures. There most ions with two or more negative charges don't bind their last electrons, which only the basis holds in. CCSD(T) is a composite estimate of its basis limit in a vacuum, with ωB97M-V's solvation energy added: Hartree–Fock in quadruple zeta, MP2's correlation extrapolated from triple and quadruple zeta (both by PySCF), and Psi4's DLPNO-CCSD(T) less its local MP2 in triple zeta, with its normal cut-offs, but for a tight one on pairs and looser ones on triples. The bases are jun-cc-pV(n+d)Z for H, B to F and Al to Cl, cc-pwCVnZ for the d block, and aug-cc-pwCVnZ less its highest diffuse shell for the heavier p block, with core potentials from Cu on. The d block's outer cores and the heavier p block's d shells are correlated, and other cores are frozen. On 14 small reactions of ours, the local approximation was 0.014 eV (0.6% of their mean size) from canonical CCSD(T) on average, and at most 0.04 eV (3%), and bound every complex a little too weakly.", "charges_and_bond_orders": "Charges, Wiberg's bond orders (both in intrinsic atomic orbitals) and frontier levels are ωB97M-V's in SMD. Atoms are numbered by their lines in that point's own structure, and angles are in degrees.", "free_energies": "A free energy adds to each method's energy the zero-point and thermal terms of a rigid rotor and harmonic oscillator, with Grimme's free-rotor entropy for soft modes, at 1 mol/L. Each state is the lowest arrangement that was found for it, with no symmetry number or entropy of conformers, so values are for one bond. Changes of conformer and of hydrogen bonds, the moves of protons away from an intermediate's centre or within the reactants' and products' complexes, and a metal's uptake of water are all taken to be fast.", "barriers_and_rates": "The barrier is the largest rise in free energy along the path, from the separate reactants, their complex, or any intermediate that is reached before that rise's top. B3LYP-D4, with estimated thermal terms, judges which minima off the path are so reached. But where such a minimum seemed deep enough to raise the barrier, and its way in lay within about 30 kJ/mol of that top, ωB97M-V at 25 °C settles it for all methods. Every method's barrier is along the path that is lowest by ωB97M-V, which needn't be its own lowest. Rates are Eyring's, with no tunnelling or recrossing. The continuum is that of pure water at 25 °C at every temperature, which is a rough stand-in for a hot or concentrated bath, and its own entropy is counted in the energy. Bringing molecules together costs a gas's entropy here, so a barrier from the separate reactants probably grows too fast with temperature, by roughly 15 kJ/mol in 100 K, and these rates give no reliable activation energy."}, "known_errors": "These calculations missed their check against measurements, in every method. On 31 measured rates of molecules in water, ωB97M-V's barriers are 13 kJ/mol (17%) off on average, which is over a hundredfold in rate. It orders 49 of 53 clearly different pairs of molecules' rates rightly, but its differences are about as far off as the measured ones are large. Against 19 etch rates of Si, Ge and their compounds, each taken as one site's barrier, it's 27 kJ/mol (30%) off, and orders only 16 of 21 clear pairs rightly, so it doesn't predict selectivities. Its 22 activation energies are 30 kJ/mol (51%) too low on average. No molecule tested an oxidation, fluoride's attack on Si, or any bond of Si or Ge but Si–O, and nothing tested HfO₂, ZrO₂, a low-k film or any III–V compound but AlN. For metals, ωB97M-V's barriers are 15 kJ/mol (29%) too low on average for eight exchanges on dissolved Al and Ga. Against nine etch rates of metals' oxides they are 44 (54%) too low, and order only 8 of 14 clear pairs rightly. In our own tests, three new searches in place of the one, with an earlier and less thorough way of following them up, moved 102 barriers by 4 kJ/mol (6%) on average, 13 of them by over 10, and by at most 26. Converging and vibrating the structures again in a triple-zeta basis on every atom moved 21 smaller cases' barriers by 1.2 kJ/mol (1.4%) on average, and by at most 4. The forces leave out the grid's response. Adding it, on a finer grid, moved 34 structures' free energies by 0.3 kJ/mol on average (0.4% of a typical barrier), and by at most 3.", "separate_reactants": {"about": "The zero of every level is the cluster alone at 1 mol/L, and the etchant together with its waters at 1 mol/L, each in the continuum. That leaves out the coming together of HF₂⁻ and NH₄⁺ from a dilute bath, whose free energy is +11 kJ/mol by ωB97M-V at 1 mol/L, from three waters round each. Its metal has taken up no more water there, so the other levels include any that it then binds.", "cluster": {"centre": "Mo6", "centre's_charge": 1.97, "centre's_neighbours": [{"atoms": "Mo6–O5", "group": "O(Mo), which leaves", "length_ang": 1.88, "bond_order": 0.76, "charge": -0.8, "hydrogen_bonds_accepted": 0}, {"atoms": "Mo6–O7", "group": "O", "length_ang": 1.697, "bond_order": 1.72, "charge": -0.62, "hydrogen_bonds_accepted": 0, "angle_from_the_leaving_atom": 110}, {"atoms": "Mo6–O8", "group": "O", "length_ang": 1.695, "bond_order": 1.73, "charge": -0.61, "hydrogen_bonds_accepted": 0, "angle_from_the_leaving_atom": 108}, {"atoms": "Mo6–O9", "group": "OH", "length_ang": 1.867, "bond_order": 0.87, "charge": -0.77, "hydrogen_bonds_accepted": 0, "angle_from_the_leaving_atom": 111}], "highest_filled_eV": -11.493, "lowest_empty_eV": -0.696, "imaginary_modes_counted_as_real_per_cm": ["28i"]}, "etchant_with_its_waters": {"molecules": "HF₂⁻ + NH₄⁺ + 3 H₂O", "highest_filled_eV": -11.541}}, "mechanism": "binding first: the metal takes a new group, beside its waters or in place of one, and the bond breaks afterwards", "lowest_path_found": [{"point": "the reactants' complex", "molecules": "Mo₂H₅O₉⁻ + HF + F⁻ + NH₄⁺ + H₃O⁺", "free_energy_at_25_C_kJ_per_mol": {"ωB97M-V": 2.3, "PBE0-D3(BJ)": -2.5, "r²SCAN-D4": -17.6, "LC-ωPBE-D3(BJ)": -1.2, "ωB97M-V in C-PCM": -15.1}, "energy_without_thermal_terms_by_ωB97M-V_kJ_per_mol": -75.8, "centre": "Mo6", "centre's_charge": 1.91, "centre's_neighbours": [{"atoms": "Mo6–O5", "group": "O(Mo), which leaves", "length_ang": 1.849, "bond_order": 0.86, "charge": -0.82, "hydrogen_bonds_accepted": 0}, {"atoms": "Mo6–O7", "group": "O", "length_ang": 1.728, "bond_order": 1.53, "charge": -0.73, "hydrogen_bonds_accepted": 1, "angle_from_the_leaving_atom": 108}, {"atoms": "Mo6–O8", "group": "O", "length_ang": 1.799, "bond_order": 1.12, "charge": -0.79, "hydrogen_bonds_accepted": 2, "angle_from_the_leaving_atom": 110}, {"atoms": "Mo6–O9", "group": "O", "length_ang": 1.722, "bond_order": 1.58, "charge": -0.73, "hydrogen_bonds_accepted": 0, "angle_from_the_leaving_atom": 110}]}, {"point": "saddle 1", "what": "Between the two ends of its descents, Mo6–F11 forms and H18 moves from F11 to O15.", "unstable_mode_per_cm": "63i", "that_mode_mostly_changes": ["Mo6–F11"], "free_energy_at_25_C_kJ_per_mol": {"ωB97M-V": 17.2, "PBE0-D3(BJ)": 1.8, "r²SCAN-D4": -2.9, "LC-ωPBE-D3(BJ)": 16.3, "ωB97M-V in C-PCM": -2.9}, "energy_without_thermal_terms_by_ωB97M-V_kJ_per_mol": -59.0, "centre": "Mo6", "centre's_charge": 1.94, "centre's_neighbours": [{"atoms": "Mo6–O5", "group": "O(Mo), which leaves", "length_ang": 1.877, "bond_order": 0.77, "charge": -0.82, "hydrogen_bonds_accepted": 0}, {"atoms": "Mo6–O7", "group": "O", "length_ang": 1.714, "bond_order": 1.59, "charge": -0.67, "hydrogen_bonds_accepted": 1, "angle_from_the_leaving_atom": 116}, {"atoms": "Mo6–O8", "group": "O", "length_ang": 1.703, "bond_order": 1.7, "charge": -0.64, "hydrogen_bonds_accepted": 0, "angle_from_the_leaving_atom": 114}, {"atoms": "Mo6–O9", "group": "OH", "length_ang": 1.841, "bond_order": 0.98, "charge": -0.75, "hydrogen_bonds_accepted": 0, "angle_from_the_leaving_atom": 103}, {"atoms": "Mo6–F11", "group": "FH", "length_ang": 2.667, "bond_order": 0.08, "charge": -0.58, "hydrogen_bonds_accepted": 0, "angle_from_the_leaving_atom": 73}], "other_changing_bonds": [{"atoms": "F11–H18", "length_ang": 1.041, "bond_order": 0.52}, {"atoms": "O15–H18", "length_ang": 1.359, "bond_order": 0.3}]}, {"point": "intermediate 1", "what": "an intermediate with the bond whole, and a new group other than water on the metal", "molecules": "Mo₂H₄O₈F⁻ + HF + NH₄⁺ + 2 H₂O", "free_energy_at_25_C_kJ_per_mol": {"ωB97M-V": -29.5, "PBE0-D3(BJ)": -28.4, "r²SCAN-D4": -40.4, "LC-ωPBE-D3(BJ)": -31.3, "ωB97M-V in C-PCM": -58.0}, "energy_without_thermal_terms_by_ωB97M-V_kJ_per_mol": -110.8, "centre": "Mo6", "centre's_charge": 1.92, "centre's_neighbours": [{"atoms": "Mo6–O5", "group": "O(Mo), which leaves", "length_ang": 1.9, "bond_order": 0.71, "charge": -0.81, "hydrogen_bonds_accepted": 0}, {"atoms": "Mo6–O7", "group": "O", "length_ang": 1.701, "bond_order": 1.75, "charge": -0.59, "hydrogen_bonds_accepted": 0, "angle_from_the_leaving_atom": 101}, {"atoms": "Mo6–O8", "group": "O", "length_ang": 1.701, "bond_order": 1.75, "charge": -0.59, "hydrogen_bonds_accepted": 0, "angle_from_the_leaving_atom": 100}, {"atoms": "Mo6–O9", "group": "OH₂", "length_ang": 2.329, "bond_order": 0.19, "charge": -0.76, "hydrogen_bonds_accepted": 0, "angle_from_the_leaving_atom": 80}, {"atoms": "Mo6–F11", "group": "F", "length_ang": 1.926, "bond_order": 0.56, "charge": -0.57, "hydrogen_bonds_accepted": 0, "angle_from_the_leaving_atom": 149}, {"atoms": "Mo6–O15", "group": "OH₂", "length_ang": 2.349, "bond_order": 0.18, "charge": -0.74, "hydrogen_bonds_accepted": 1, "angle_from_the_leaving_atom": 79}]}, {"point": "saddle 2", "what": "Between the two ends of its descents, Mo6–O5 breaks, H16 moves from O8 to F10 and H22 moves from O15 to O5.", "unstable_mode_per_cm": "780i", "that_mode_mostly_changes": ["O15–H22", "O5–H22"], "free_energy_at_25_C_kJ_per_mol": {"ωB97M-V": 12.6, "PBE0-D3(BJ)": 1.0, "r²SCAN-D4": -11.8, "LC-ωPBE-D3(BJ)": 10.5, "ωB97M-V in C-PCM": 5.0}, "energy_without_thermal_terms_by_ωB97M-V_kJ_per_mol": -49.9, "centre": "Mo6", "centre's_charge": 1.92, "centre's_neighbours": [{"atoms": "Mo6–O5", "group": "OH(Mo), which leaves", "length_ang": 2.739, "bond_order": 0.08, "charge": -0.79, "hydrogen_bonds_accepted": 0}, {"atoms": "Mo6–O7", "group": "O", "length_ang": 1.713, "bond_order": 1.65, "charge": -0.68, "hydrogen_bonds_accepted": 0, "angle_from_the_leaving_atom": 173}, {"atoms": "Mo6–O8", "group": "O", "length_ang": 1.77, "bond_order": 1.25, "charge": -0.76, "hydrogen_bonds_accepted": 1, "angle_from_the_leaving_atom": 79}, {"atoms": "Mo6–O9", "group": "O", "length_ang": 1.712, "bond_order": 1.62, "charge": -0.7, "hydrogen_bonds_accepted": 0, "angle_from_the_leaving_atom": 76}, {"atoms": "Mo6–F11", "group": "F", "length_ang": 1.917, "bond_order": 0.54, "charge": -0.56, "hydrogen_bonds_accepted": 1, "angle_from_the_leaving_atom": 72}], "other_changing_bonds": [{"atoms": "O5–H22", "length_ang": 1.19, "bond_order": 0.44}, {"atoms": "O8–H16", "length_ang": 1.287, "bond_order": 0.34}, {"atoms": "F10–H16", "length_ang": 1.07, "bond_order": 0.47}, {"atoms": "O15–H22", "length_ang": 1.231, "bond_order": 0.39}]}, {"point": "the products' complex", "molecules": "MoH₅O₅F + MoHO₄⁻ + HF + NH₄⁺ + H₂O", "free_energy_at_25_C_kJ_per_mol": {"ωB97M-V": -4.4, "PBE0-D3(BJ)": 0.6, "r²SCAN-D4": -17.7, "LC-ωPBE-D3(BJ)": -2.6, "ωB97M-V in C-PCM": -20.9}, "energy_without_thermal_terms_by_ωB97M-V_kJ_per_mol": -79.1, "centre": "Mo6", "centre's_charge": 1.92, "centre's_neighbours": [{"atoms": "Mo6–O5", "group": "O(Mo), which leaves", "length_ang": 4.258, "bond_order": 0, "charge": -0.77, "hydrogen_bonds_accepted": 2}, {"atoms": "Mo6–O7", "group": "O", "length_ang": 1.705, "bond_order": 1.72, "charge": -0.62, "hydrogen_bonds_accepted": 0}, {"atoms": "Mo6–O8", "group": "O", "length_ang": 1.704, "bond_order": 1.74, "charge": -0.61, "hydrogen_bonds_accepted": 0}, {"atoms": "Mo6–O9", "group": "OH", "length_ang": 1.893, "bond_order": 0.82, "charge": -0.8, "hydrogen_bonds_accepted": 0}, {"atoms": "Mo6–F11", "group": "F", "length_ang": 1.932, "bond_order": 0.55, "charge": -0.58, "hydrogen_bonds_accepted": 0}, {"atoms": "Mo6–O14", "group": "OH₂", "length_ang": 2.347, "bond_order": 0.2, "charge": -0.75, "hydrogen_bonds_accepted": 0}, {"atoms": "Mo6–O15", "group": "OH₂", "length_ang": 2.385, "bond_order": 0.17, "charge": -0.73, "hydrogen_bonds_accepted": 1}]}], "barrier": {"at_25_C_kJ_per_mol": {"ωB97M-V": 42.2, "PBE0-D3(BJ)": 29.4, "r²SCAN-D4": 28.6, "LC-ωPBE-D3(BJ)": 41.9, "ωB97M-V in C-PCM": 63.0}, "range_over_the_methods_kJ_per_mol": 34.4, "that_range_as_percent_of_ωB97M-V's_barrier": 82, "by_ωB97M-V_it_runs": "from intermediate 1 to saddle 2", "its_parts_by_ωB97M-V_kJ_per_mol": {"energy_in_a_vacuum": 89.3, "the_continuum": -28.4, "zero_point_energy": -17.4, "thermal_enthalpy": -1.1, "minus_T_times_entropy": -0.2}, "the_same_rise_by_the_structures'_B3LYP-D4_kJ_per_mol": 36.1}, "rates": [{"celsius": 25, "barrier_by_ωB97M-V_kJ_per_mol": 42.2, "log10_of_the_rate_per_second_with_1_mol_per_L_of_etchant_with_its_parts_together": {"ωB97M-V": 5.4, "PBE0-D3(BJ)": 7.6, "r²SCAN-D4": 7.8, "LC-ωPBE-D3(BJ)": 5.5, "ωB97M-V in C-PCM": 1.8}}, {"celsius": 80, "barrier_by_ωB97M-V_kJ_per_mol": 42.4, "log10_of_the_rate_per_second_with_1_mol_per_L_of_etchant_with_its_parts_together": {"ωB97M-V": 6.6, "PBE0-D3(BJ)": 8.5, "r²SCAN-D4": 8.6, "LC-ωPBE-D3(BJ)": 6.6, "ωB97M-V in C-PCM": 3.5}}], "net_reaction": {"about": "That bond's reaction with the neutral reagent, between separate molecules in the continuum with no explicit water, each at 1 mol/L but for water, which is pure. Against eight measured equilibria, ωB97M-V's net reactions are 28 kJ/mol (109%) too favourable for the four in which HF replaces a borate's OH, and 6 (47%) off on average for the rest. Against the NBS tables (Wagman et al., J. Phys. Chem. Ref. Data 11, Suppl. 2, 1982), ωB97M-V in SMD hydrates a lone HF 14 kJ/mol (43%) too weakly, and a water 4 kJ/mol (16%) too strongly, which by itself makes the side with HF too high.", "smiles": "F + [O]=[Mo](=[O])([OH])[O][Mo](=[O])(=[O])[OH] >> [O]=[Mo](=[O])([OH])[F] + [O]=[Mo](=[O])([OH])[OH]", "free_energy_at_25_C_kJ_per_mol": {"ωB97M-V": -15.1, "PBE0-D3(BJ)": -8.4, "r²SCAN-D4": -15.9, "LC-ωPBE-D3(BJ)": -12.6, "CCSD(T)": 0.5, "ωB97M-V in C-PCM": -13.3}, "energy_without_thermal_terms_by_ωB97M-V_kJ_per_mol": -7.0}, "other_saddles_or_held_points": {"about": "These are the structures' own B3LYP-D4 energies, with no thermal terms, above the reactants' complex. None is on the paths above.", "list": [{"between": ["intermediate 1", "an intermediate with the bond whole, and a new group other than water on the metal"], "is_a_saddle": true, "energy_kJ_per_mol": 14.0, "changing_bonds_ang": ["O–H 1.20", "O–H 1.22"]}, {"between": ["the products' complex", "an intermediate with the bond whole, and a new group other than water on the metal"], "is_a_saddle": true, "energy_kJ_per_mol": 22.7, "changing_bonds_ang": ["O–Mo 3.02"]}]}, "starts_in_the_search": 10023, "series": ["MO₂(OH)–OMO₂OH, in which what changes is the element M", "MoO₂(OH)–OMoO₂OH with each etchant"], "structures_ang": {"the separate cluster": ["O 0.013 0.832 -2.370", "Mo 0.244 -0.690 -1.662", "O 1.974 -1.318 -1.981", "O -0.847 -1.778 -2.377", "O -0.124 -0.597 0.179", "Mo -0.273 0.577 1.640", "O 0.750 1.913 1.423", "O 0.221 -0.248 3.037", "O -2.016 1.222 1.820", "H 2.702 -0.685 -2.125", "H -2.645 0.774 2.417"], "the reactants' complex": ["O 2.144 -0.529 2.554", "Mo 0.652 0.270 2.360", "O -0.378 -0.872 3.517", "O 0.771 1.695 3.286", "O 0.938 1.058 0.596", "Mo 0.262 2.138 -0.743", "O -1.157 2.922 -0.144", "O -0.177 1.137 -2.171", "O 1.438 3.314 -1.188", "F 1.389 -0.205 -3.431", "F -2.384 -1.014 0.117", "N 2.341 -1.191 -0.904", "O -2.422 -0.124 -2.062", "O 0.097 -1.516 0.814", "O -1.575 0.836 1.844", "H -2.421 -0.578 -1.014", "H -2.426 -0.840 -2.721", "H 0.728 0.390 -2.941", "H 2.071 -0.917 -1.866", "H 2.868 -0.425 -0.472", "H 2.925 -2.033 -0.936", "H 1.486 -1.368 -0.333", "H -1.295 -0.594 3.676", "H -1.540 0.379 -2.167", "H -0.827 -1.419 0.467", "H 0.115 -2.374 1.268", "H -1.993 0.176 1.238", "H -1.632 1.684 1.359"], "saddle 1": ["O -0.805 1.950 2.396", "Mo -0.146 0.351 2.473", "O -1.328 -0.797 1.829", "O 0.197 -0.037 4.111", "O 1.451 0.281 1.466", "Mo 2.322 -0.128 -0.145", "O 1.616 0.498 -1.576", "O 4.001 0.157 -0.125", "O 2.163 -1.959 -0.263", "F -1.273 -3.212 1.529", "F 2.475 2.514 0.185", "N -1.919 -0.575 -0.948", "O -0.734 1.868 -1.850", "O -0.151 -2.909 -0.974", "O 0.225 3.348 0.222", "H -1.302 -2.224 1.706", "H 1.282 -2.356 -0.584", "H 1.503 2.887 0.210", "H -2.886 -0.748 -1.238", "H -1.859 -0.538 0.089", "H -1.316 -1.357 -1.257", "H -1.583 0.326 -1.347", "H -0.939 2.266 -2.711", "H 0.137 1.423 -1.956", "H -0.563 -3.214 -0.137", "H -0.142 -3.678 -1.566", "H -0.206 2.950 1.013", "H -0.218 2.916 -0.552"], "intermediate 1": ["O 1.513 1.900 1.204", "Mo 2.279 0.447 0.521", "O 2.416 -0.771 1.747", "O 3.850 0.856 -0.050", "O 1.243 -0.226 -0.872", "Mo 0.243 -0.548 -2.454", "O 1.176 -1.763 -3.193", "O 0.612 0.857 -3.339", "O -0.719 -2.138 -1.050", "F -0.134 1.905 2.979", "F -1.444 -0.952 -3.292", "N -1.552 -0.169 1.561", "O 0.201 -2.425 1.468", "O -0.295 3.050 -0.584", "O -1.299 0.688 -1.184", "H 0.576 1.919 2.259", "H -0.303 -2.324 -0.168", "H -0.955 1.617 -1.004", "H -2.522 -0.349 1.840", "H -1.523 0.132 0.566", "H -1.152 0.575 2.157", "H -0.989 -1.038 1.662", "H 0.190 -3.263 1.953", "H -0.897 -2.997 -1.462", "H 0.163 3.453 -1.337", "H 0.421 2.761 0.027", "H 1.063 -1.993 1.663", "H -2.160 0.793 -1.618"], "saddle 2": ["O -0.783 2.324 2.610", "Mo -0.987 1.020 1.521", "O -1.293 1.635 -0.223", "O -2.338 0.064 1.996", "O 0.514 0.001 1.506", "Mo 2.934 0.799 0.500", "O 4.424 1.462 -0.026", "O 2.182 0.116 -0.949", "O 3.344 -0.422 1.629", "F 1.192 -1.898 -1.666", "F 2.057 2.354 1.201", "N -1.488 -0.836 -1.794", "O 0.365 3.603 -0.756", "O -2.322 -2.313 0.532", "O 0.331 -2.325 0.862", "H 1.664 -0.991 -1.351", "H -2.946 -3.025 0.742", "H 0.683 -2.352 -0.057", "H -1.958 -1.444 -1.095", "H -1.410 0.119 -1.394", "H -2.026 -0.811 -2.667", "H 0.444 -1.149 1.210", "H 1.057 3.353 -0.115", "H -0.709 2.405 -0.523", "H -0.542 -1.212 -1.968", "H 0.798 3.555 -1.623", "H -2.536 -1.563 1.130", "H -0.653 -2.468 0.770"], "the products' complex": ["O -2.021 0.325 -0.959", "Mo -1.499 0.414 0.681", "O -2.845 1.088 1.773", "O -0.087 1.441 0.777", "O -1.013 -1.206 1.210", "Mo 3.022 -0.963 -0.130", "O 3.780 -2.100 0.889", "O 3.634 -1.284 -1.687", "O 1.293 -1.699 -0.364", "F 0.333 -1.829 3.146", "F 4.149 0.549 0.289", "N 0.042 -0.380 -2.827", "O -5.199 1.777 0.828", "O 2.049 -0.057 1.805", "O 1.858 0.911 -1.037", "H -0.265 -1.591 2.378", "H 1.331 0.581 1.597", "H 0.549 -1.588 0.267", "H -0.073 -0.056 -3.793", "H -0.816 -0.182 -2.275", "H 0.830 0.113 -2.363", "H 2.425 1.674 -1.231", "H -5.124 2.531 0.220", "H -3.747 1.345 1.399", "H 0.226 -1.389 -2.818", "H -5.592 1.068 0.293", "H 1.620 -0.733 2.368", "H 1.141 1.241 -0.436"]}, "run_times": ["search by a learned potential (OrbMol-v2) plus a model of solvation (28 atoms): 537 s on 32 vCPUs (AMD EPYC).", "convergence of saddles, with the descents to their ends, by B3LYP-D4 in C-PCM water, in PySCF, 8 runs (28 atoms): 1,216 to 2,315 s each on 16 vCPUs (AMD EPYC, Intel Xeon).", "relaxation of the lowest candidates by B3LYP-D4 in C-PCM water, in PySCF, 8 runs (28 atoms): 171 to 1,010 s each on 16 vCPUs (AMD EPYC, Intel Xeon).", "search by a learned potential (OrbMol-v2) plus a model of solvation, 5 runs (11 to 28 atoms): 103 to 1,364 s each on 16 vCPUs (AMD EPYC, Intel Xeon).", "vibrations by B3LYP-D4 in C-PCM water, in PySCF, 8 runs (28 atoms): 815 to 1,481 s each on 32 vCPUs (AMD EPYC, Intel Xeon).", "def2-TZVPD single points in PySCF, in four functionals in SMD water, and in ωB97M-V also in C-PCM and a vacuum, 10 runs (28 atoms): 1,291 to 1,824 s each on 8 vCPUs (AMD EPYC, Intel Xeon).", "relaxation of the lowest candidates by B3LYP-D4 in C-PCM water, in PySCF (11 atoms): 548 s on 8 vCPUs (Intel Xeon).", "vibrations by B3LYP-D4 in C-PCM water, in PySCF, 3 runs (11 to 17 atoms): 160 to 165 s each on 16 vCPUs (AMD EPYC).", "relaxation of the lowest candidates by B3LYP-D4 in C-PCM water, in PySCF, 6 runs (2 to 17 atoms): 12 to 290 s each on 4 vCPUs (AMD EPYC).", "def2-TZVPD single points in PySCF, in four functionals in SMD water, and in ωB97M-V also in C-PCM and a vacuum, 6 runs (2 to 17 atoms): 11 to 608 s each on 4 vCPUs (AMD EPYC, Intel Xeon).", "search by a learned potential (OrbMol-v2) plus a model of solvation, 3 runs (2 to 7 atoms): 11 to 157 s each on 4 vCPUs (AMD EPYC).", "vibrations by B3LYP-D4 in C-PCM water, in PySCF, 3 runs (2 to 7 atoms): 7 to 69 s each on 4 vCPUs (AMD EPYC, Intel Xeon)."]}